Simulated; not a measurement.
{"formula": "Ca3B2N4", "space_group": "C2/m", "property": "orbital make-up of the electronic states", "method": {"name": "r²SCAN, with Löwdin's projections of the states", "program": "our DFT code", "known_error": "In our tests on 61 crystals, our DFT code and VASP agreed within 0.05 eV on a centre and 1 point on a share nine times in ten, but another choice of orbitals often changes a share by 10 to 60% of itself, and typically moves a centre by 0.1 eV, or by 0.3 for an early metal's d and 0.7 for a metal's p."}, "notes": ["Our DFT code projects the states on free atoms' orbitals, made orthogonal by Löwdin's method, and our own script averages over energy, so counts and shares are approximate.", "A shell's centre is the mean energy of the middle 80% of its filled states, over all its element's atoms, and its marks are the means around their 10% and 90% points. Its count includes its share of the bonds, so a formally empty shell has one too.", "What a shell has below the lowest energy that is counted, as in the 2s bands of N, O and F, is left out, so its count can be short.", "Energies are from the valence-band top, and states are counted down to −12 eV. A shell may have gaps between its marks, so its centre is a mean and needn't be a level. Weight in a distant band can pull a mark far out, and the centre too.", "The shares of the highest filled and the lowest empty state are means over any states that are degenerate with them. Those within 0.3 eV can differ, since a flatter band nearby can outweigh that state.", "The rest of the states lies in shells that aren't named, such as most elements' outer s, or in no orbital, as between the atoms. Most metals' empty p shells aren't projected on, so their neighbours' counts and shares take in part of that weight.", "The empty d shell of Ca is projected on for the shares, and not for the counts.", "The d shell of Ca is wide enough to take in part of the neighbours' states, so its weight in the filled states can be too high.", "The remaining notes are on the crystal's structure and ground state.", "The gap in r²SCAN is typically 20 to 30% too narrow, by our tests."], "caution": "The crystal's structure or ground state is in some doubt; see the notes after the results.", "structure": {"cell": {"a": 11.2, "b": 3.624, "c": 8.058, "beta": 130.3}, "sites": [["Ca", "2a", 0, 0, 0], ["Ca", "4i", 0.3951, 0, 0.5615], ["B", "4i", 0.1906, 0, 0.7713], ["N", "4i", 0.0674, 0, 0.761], ["N", "4i", 0.2961, 0, 0.74]], "relaxed_in": "r²SCAN", "starting_structure": "a calculated one from the Alexandria database"}, "values": {"filled_shells": {"B 2p": {"electrons_per_atom": 1.5, "centre_eV": -3.13, "lower_mark_eV": -4.0, "upper_mark_eV": -2.3}, "N 2p": {"electrons_per_atom": 4.5, "centre_eV": -2.39, "lower_mark_eV": -4.4, "upper_mark_eV": -0.6}}, "shares_within_0.3_eV_of_the_valence_band_top_percent": {"N 2p": 92, "Ca 3d": 6, "the rest": 2}, "shares_within_0.3_eV_of_the_conduction_band_bottom_percent": {"Ca 3d": 75, "B 2p": 11, "N 2p": 10, "the rest": 4}, "shares_of_the_highest_filled_state_percent": {"N 2p": 95, "Ca 3d": 3, "the rest": 2}, "shares_of_the_lowest_empty_state_percent": {"Ca 3d": 76, "N 2p": 11, "B 2p": 10, "the rest": 3}}, "ground_state": {"method": "r²SCAN", "program": "our DFT code", "energy_above_hull_meV_per_atom": 90, "magnetic_order": "none"}, "notes_on_the_results": {"notes": ["The remaining notes are on the crystal's structure and ground state.", "The crystal lies 90 meV per atom above another structure of this formula, one from the Materials Project in space group Cmce."]}, "run_times": {"this_property": ["Our DFT code, r²SCAN single point with density of states, 2 runs (9 atoms, 8×8×8 k-mesh, 17×17×17 k-mesh for the density of states): 49 to 59 s each on 16 vCPUs (Intel Xeon).", "Of these, the runs added for the analysis of the shells (methods run: r²SCAN) used 16 vCPU-minutes.", "Of these, the runs added for the analysis of the band edges (methods run: r²SCAN) used 13 vCPU-minutes.", "A calculation may also rest on runs that weren't added for it."]}}